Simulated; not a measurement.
{"formula": "CePdSb2", "space_group": "P4/nmm", "property": "surface energy and work function", "of": {"face": "(0 0 1)", "termination": "half a plane of Sb, with Ce at 2.52 Å beneath it as cut"}, "method": {"name": "r²SCAN on a slab", "program": "dft"}, "notes": ["The cut leaves half of one plane on each side, and a face that ends in a whole plane can have very different values.", "The cut breaks 20.0 Ce–Sb (3.37 Å) and 10.0 Sb–Sb (3.17 Å) bonds per nm², for the two new faces together.", "The slab is bare and stoichiometric. A learned potential (PET-OMat) chose its cut and starting positions, from which r²SCAN relaxed it.", "The values leave out spin–orbit coupling.", "The remaining notes are on the crystal's structure and ground state.", "r²SCAN leaves the 4f electron of trivalent Ce at the Fermi level, which can make an insulator a metal. A partly filled 4f shell has several states in r²SCAN, and a calculation can end in one that is up to 0.1 eV per atom above the lowest.", "r²SCAN can give a metal moments that are too large, or that the real one lacks, and can choose the wrong order."], "caution": "Some of these results are doubtful; see the notes after them.", "structure": {"origin_choice": 2, "cell": {"a": 4.476, "c": 9.96}, "sites": [["Ce", "2c", 0.25, 0.25, 0.2474], ["Pd", "2a", 0.75, 0.25, 0], ["Sb", "2b", 0.75, 0.25, 0.5], ["Sb", "2c", 0.25, 0.25, 0.8483]], "relaxed_in": "r²SCAN", "starting_structure": "a calculated one from the Materials Project", "slab": {"atoms": 32, "thickness_A": 19.9, "surface_cell": {"a": 4.48, "b": 8.94, "gamma": 90.0}}}, "values": {"surface_energy_J_per_m2": null, "work_function_eV": null}, "ground_state": {"method": "r²SCAN", "program": "dft", "energy_above_hull_meV_per_atom": 0, "magnetic_order": "antiferromagnetic"}, "notes_on_the_results": {"notes": ["Those differ slightly, which adds to the error of any difference between the runs, and can by itself fail a check.", "The slab, or the cell that it's set against, may not have kept the crystal's state of spins and orbitals. So its figures are unreliable, and none is given as a value."], "on_the_method": {"known_error": "None applies, since it gives no value."}}, "run_times": {"this_property": ["The learned potential PET-OMat, first guess at the structure, which DFT may not use (16 atoms): 10 s on 4 vCPUs (AMD EPYC).", "The learned potential PET-OMat, screening and relaxations of candidate slabs, 3 runs (at most 96 atoms): from 26 s (1 face) to 2.9 min (12 faces) on 16 vCPUs, summing to 4.1 min.", "r²SCAN relaxation in a fixed cell (48 atoms, 20 k-points, spin-polarised, cell with vacuum, 7 steps): 4.2 min on 16 vCPUs (AMD EPYC).", "r²SCAN single point, 4 runs (spin-polarised): from 78 s (16 atoms, 637 k-points) to 5.0 min (48 atoms, 35 k-points, cell with vacuum) on 16 vCPUs, summing to 11 min.", "r²SCAN relaxation in a fixed cell, 2 runs (32 atoms, 45 k-points, spin-polarised, cell with vacuum): 56 min (5 steps) and 59 min (11 steps) on 16 vCPUs (AMD EPYC).", "r²SCAN relaxation in a fixed cell (32 atoms, 36 k-points, spin-polarised, cell with vacuum, 4 steps): 92 min on 32 vCPUs (AMD EPYC).", "r²SCAN single point, with its SCF unconverged, 2 runs (32 atoms, spin-polarised, cell with vacuum): 64 min (91 k-points) and 77 min (78 k-points) on 16 vCPUs (AMD EPYC).", "r²SCAN single point, 2 runs (32 atoms, spin-polarised, cell with vacuum): 84 min (78 k-points) and 2.2 h (91 k-points) on 32 vCPUs.", "r²SCAN single point (32 atoms, 91 k-points, spin-polarised, cell with vacuum): 90 min on 16 vCPUs (AMD EPYC).", "r²SCAN relaxation in a fixed cell, with its SCF unconverged (32 atoms, 36 k-points, spin-polarised, cell with vacuum): 31 min on 16 vCPUs (AMD EPYC).", "Together these used 271 vCPU-hours.", "These runs were for 4 cuts of its faces together."]}}